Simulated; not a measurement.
{"formula": "Ca3Pd2As4", "space_group": "C2/m", "property": "relaxed structure and formation energy", "method": {"name": "r²SCAN", "program": "dft", "known_error": "On compounds other than oxides and halides in our tests, it missed measured formation enthalpies by 0.06 eV per atom and volumes by 1.6% on average. Its competing phases and elements may have used any of our builds. Put on one zero, their energies agreed within 0.13 meV per atom in nine of ten, but about one magnetic run in fifty ended in another state."}, "notes": ["DFT took every step of the relaxation. No distortion of lower symmetry was looked for, except any that an order of spins or orbitals brings, so the crystal may be unstable against one.", "The hull is built from a list of measured and predicted phases of these elements, in the same method. Most of those were relaxed by a learned potential and then loosely by DFT, which in a few left the potential's cell as it was.", "In our tests the cohesive energies of 22 transition metals missed by 0.4 eV per atom on average, and a compound carries its elements' errors in proportion.", "The states at the Fermi level are averaged over about 0.1 eV.", "A label such as Ca1 counts that element's sites, in the structure's order.", "The formation energy is relative to fcc Ca, fcc Pd (ferromagnetic in r²SCAN, unlike the real metal; the moments lower that metal by about 10 meV per Pd atom) and black As (not its usual form)."], "caution": "Some of these results are doubtful; see the notes after them.", "structure": {"cell": {"a": 10.799, "b": 4.395, "c": 8.171, "beta": 105.41}, "sites": [["Ca", "2a", 0, 0, 0], ["Ca", "4i", 0.3774, 0, 0.3046], ["Pd", "4i", 0.3074, 0, 0.6331], ["As", "4i", 0.078, 0, 0.4026], ["As", "4i", 0.2879, 0, 0.9372]], "relaxed_in": "r²SCAN", "before_relaxation": {"source": "a calculated one from the Alexandria database", "space_group": "C2/m", "cell": {"a": 10.867, "b": 4.424, "c": 8.243, "beta": 105.58}, "sites": [["Ca", "2a", 0, 0, 0], ["Ca", "4i", 0.3779, 0, 0.3033], ["Pd", "4i", 0.3049, 0, 0.6302], ["As", "4i", 0.0782, 0, 0.401], ["As", "4i", 0.2886, 0, 0.9365]]}}, "values": {"formation_energy_eV_per_atom": -0.953, "energy_above_hull_meV_per_atom": 75, "cohesive_energy_eV_per_atom": 3.83, "band_gap_eV": 0.0, "states_at_fermi_level_per_eV_per_atom": 0.25, "unenhanced_sommerfeld_coefficient_mJ_per_K2_per_mol_of_atoms": 0.59, "density_g_per_cm3": 5.62, "volume_Å3_per_atom": 20.77, "magnetic_order": "none", "dimensions_of_bonding": 3, "is_polar": false, "nearest_neighbours_Å": {"Pd–As": 2.55, "Ca–As": 2.9}, "neighbours": {"Ca1": "8 As (4 at 3.12, 2 at 3.17 and 2 at 3.28 Å)", "Ca2": "7 As at 2.90 to 3.19 Å and 4 Pd (1 at 2.98, 2 at 3.10 and 1 at 3.31 Å) [1 more As at 3.53 Å]", "Pd": "4 As (1 at 2.55, 2 at 2.58 and 1 at 2.68 Å), 4 Ca (1 at 2.98, 2 at 3.10 and 1 at 3.31 Å) and 2 Pd at 3.11 Å [PdAs₄ tetrahedron, angles 106 to 117°]", "As1": "3 Pd (2 at 2.58 and 1 at 2.68 Å), 1 As at 2.61 Å and 5 Ca (2 at 3.04, 1 at 3.17 and 2 at 3.19 Å)", "As2": "1 Pd at 2.55 Å, 2 As at 2.65 Å and 6 Ca at 2.90 to 3.28 Å"}, "shortest_distances_of_other_pairs_Å": {"Ca–Ca": 3.57}, "lowest_mixture_of_other_formulas": [{"formula": "Ca3Pd4As4", "space_group": "Pmmm", "share_of_atoms": 0.524, "formation_energy_eV_per_atom": -0.964, "structure_is_by_analogy": true}, {"formula": "CaAs", "space_group": "P-62m", "share_of_atoms": 0.381, "formation_energy_eV_per_atom": -1.288, "structure_is_from": "the Materials Project"}, {"formula": "PdAs2", "space_group": "Pa-3", "share_of_atoms": 0.095, "formation_energy_eV_per_atom": -0.345, "structure_is_from": "the Materials Project"}], "energy_above_that_mixture_meV_per_atom": 75, "lower_form_from_a_second_start": {"space_group": "C2/m", "cell": {"a": 10.943, "b": 4.385, "c": 8.264, "beta": 101.16}, "sites": [["Ca", "2a", 0, 0, 0], ["Ca", "4i", 0.3371, 0, 0.3349], ["Pd", "4i", 0.3912, 0, 0.7168], ["As", "4i", 0.0585, 0, 0.3852], ["As", "4i", 0.2783, 0, 0.9398]]}}, "notes_on_the_results": {"notes": ["Through its 8 As, Ca1 shares faces with 6 Ca, edges with 6 Ca and 4 Pd, and corners with 8 Ca and 4 Pd. Through its 7 As, Ca2 shares faces with 6 Ca, edges with 4 Ca and 4 Pd, and corners with 4 Ca and 7 Pd. Through its 4 As, Pd shares edges with 6 Ca and 2 Pd, and corners with 9 Ca and 2 Pd (Pd–As–Pd 117°).", "Started from a learned potential's guess instead, DFT relaxes the crystal into another form, with space group C2/m and 21.61 Å³ per atom, which is 43 meV per atom lower.", "Neighbours in that form: Ca1 has 8 As (2 at 3.12, 2 at 3.18 and 4 at 3.24 Å). Ca2 has 4 Pd (1 at 3.09, 1 at 3.10 and 2 at 3.29 Å) and 8 As (1 at 3.16, 1 at 3.20 and 6 at 3.23 Å). Pd has 3 As (1 at 2.41 and 2 at 2.45 Å) and 6 Ca at 3.09 to 3.29 Å [PdAs₃ trigonal plane]. As1 has 2 Pd at 2.45 Å, 1 As at 2.49 Å and 6 Ca (1 at 3.12, 1 at 3.16 and 4 at 3.23 Å). As2 has 1 Pd at 2.41 Å, 2 As at 2.53 Å and 6 Ca at 3.18 to 3.24 Å.", "The other values and the later notes are of the crystal, and not of that form.", "Another structure of this formula, one from Alexandria in space group C2/m too but with its atoms arranged differently, lies 43 meV per atom below the crystal. That structure has a formation energy of −0.996 eV per atom and 21.6 Å³ per atom, and is listed with 9 atoms in its primitive cell. On its own mesh of k-points, that structure's gap is zero in r²SCAN.", "No moments survive from a start with parallel spins.", "Its electrons could fill whole bands, but these overlap the next by at least 1.20 eV."]}, "run_times": {"relaxation_and_ground_state": ["The learned potential PET-MAD, first guess at the structure, which DFT may not use (9 atoms): 12 s on 4 vCPUs (Intel Xeon).", "r²SCAN single point, 5 runs (9 atoms): from 14 s to 22 s (both of those: 192 k-points, light settings) on 4 vCPUs (Intel Xeon), summing to 85 s.", "r²SCAN single point, 10 runs: from 10 s (9 atoms, 192 k-points, spin-polarised, light settings) to 28 s (18 atoms, 96 k-points, spin-polarised, light settings) on 16 vCPUs (Intel Xeon), summing to 3.0 min.", "r²SCAN relaxation, 4 runs (9 atoms, 6 steps): from 10 s (200 k-points) to 28 s (480 k-points) on 16 vCPUs (Intel Xeon), summing to 65 s.", "r²SCAN single point with band energies (9 atoms, 240 k-points, bands at 353 k-points): 37 s on 16 vCPUs (Intel Xeon).", "Together these used 82 vCPU-minutes."]}}